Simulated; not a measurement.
{"formula": "MoTe2", "space_group": "P2_1/m", "property": "Seebeck coefficient against doping and temperature", "of": {"carriers": "electrons"}, "method": {"name": "Boltzmann equation at a constant relaxation time, on HSE06's bands with spin–orbit coupling, as our own script fitted them to its levels and r²SCAN's", "program": "The DFT code and BoltzTraP2 26.3.1", "known_error": "In our tests on five undoped semimetals at 300 K, it had the wrong sign in two, and missed the measured coefficients by 8 to 79 μV/K, while it gave another, Fe₂VAl, a false gap of about 1 eV. In later tests with the DFT code on ScAs and WSi₂, whose bands overlap by over 1 eV, it had the right signs, and missed their small coefficients by up to 7 μV/K. In our tests on 16 doped crystals with gaps under 1 eV in r²SCAN, it missed 66 measured coefficients by 20 μV/K in the median, and nine in ten by under 70."}, "notes": ["BoltzTraP2 interpolated the bands from 659 k-points that symmetry leaves distinct, and misses further points near the edges by about 6 meV.", "Each mass is that of one parabolic band with as many electrons and the same conductivity or Seebeck coefficient. Those are of the electrons alone, and count the undoped crystal's own among them.", "The values without an axis are for grains of all orientations side by side. In so low a symmetry the axes are the conductivity's principal ones, which are found anew at each doping and temperature.", "While one sign of carrier conducts, the coefficient depends on how the relaxation time changes with energy, and not on its length. The second set of values has scattering in proportion to the density of states, which in doped crystals missed measurements by more, nearly always falling short, and sometimes had the wrong sign. Among undoped semimetals it had the measured sign in CoSi, NbP, NbAs, TaAs and ScAs, but on r²SCAN's bands not in Fe₂VAl.", "Doping only moves the Fermi level in the static crystal's bands, which is crude at 10²¹ per cm³. Phonon drag and polarons are left out, and whether the crystal can be so doped or so heated isn't calculated."], "caution": "Some of these results are doubtful; see the notes after them.", "structure": {"cell": {"a": 6.321, "b": 3.493, "c": 14.178, "beta": 92.65}, "sites": [["Mo", "2e", 0.1791, 0.25, 0.4929], ["Mo", "2e", 0.6807, 0.25, 0.0074], ["Te", "2e", 0.0838, 0.25, 0.1022], ["Te", "2e", 0.4078, 0.25, 0.8549], ["Te", "2e", 0.5614, 0.25, 0.3976], ["Te", "2e", 0.9356, 0.25, 0.645]], "relaxed_in": "r²SCAN+rVV10", "starting_structure": "a calculated one from the Materials Project"}, "values": {"net_doping_per_cm3": [1e+18, 1e+19, 1e+20, 1e+21], "seebeck_coefficient_microvolt_per_K": {"300 K": [-33, -42, -82, -16], "600 K": [-36, -39, -66, -40], "900 K": [-28, -30, -47, -59]}, "seebeck_coefficient_with_scattering_by_density_of_states_microvolt_per_K": {"300 K": [-47, -50, -63, 9], "600 K": [-71, -72, -75, 5], "900 K": [-63, -64, -65, -7]}, "seebeck_coefficient_by_axis_microvolt_per_K": {"best conducting": {"300 K": [-59, -65, -85, -23], "600 K": [-73, -75, -92, -52], "900 K": [-69, -71, -84, -76]}, "second": {"300 K": [-15, -27, -87, -6], "600 K": [-15, -20, -52, -20], "900 K": [0, -2, -20, -32]}, "third": {"300 K": [22, 11, -53, -8], "600 K": [50, 47, 17, -20], "900 K": [63, 62, 47, -24]}}, "conductivity_over_relaxation_time_1e18_per_ohm_m_s": {"300 K": [7.2, 7.3, 11, 47], "600 K": [13, 13, 15, 45], "900 K": [19, 20, 21, 42]}, "conductivity_over_relaxation_time_by_axis_1e18_per_ohm_m_s": {"best conducting": {"300 K": [11, 11, 17, 86], "600 K": [19, 20, 23, 84], "900 K": [29, 29, 32, 79]}, "second": {"300 K": [8.0, 8.1, 12, 48], "600 K": [16, 16, 18, 45], "900 K": [23, 23, 24, 41]}, "third": {"300 K": [2.5, 2.5, 3.2, 6.7], "600 K": [4.5, 4.5, 4.3, 6.5], "900 K": [5.9, 5.9, 5.6, 6.4]}}, "undoped_seebeck_coefficient_microvolt_per_K": {"300 K": -32, "600 K": -35, "900 K": -28}, "undoped_seebeck_coefficient_with_scattering_by_density_of_states_microvolt_per_K": {"300 K": -47, "600 K": -71, "900 K": -63}, "undoped_seebeck_coefficient_by_axis_microvolt_per_K": {"best conducting": {"300 K": -58, "600 K": -72, "900 K": -69}, "second": {"300 K": -14, "600 K": -15, "900 K": 1}, "third": {"300 K": 23, "600 K": 51, "900 K": 64}}, "undoped_conductivity_over_relaxation_time_1e18_per_ohm_m_s": {"300 K": 7.1, "600 K": 13, "900 K": 19}, "undoped_conductivity_over_relaxation_time_by_axis_1e18_per_ohm_m_s": {"best conducting": {"300 K": 11, "600 K": 19, "900 K": 29}, "second": {"300 K": 8.0, "600 K": 16, "900 K": 23}, "third": {"300 K": 2.5, "600 K": 4.5, "900 K": 5.9}}, "undoped_carriers_of_each_sign_per_cm3": {"300 K": 4.4e+19, "600 K": 1.2e+20, "900 K": 2.1e+20}, "fermi_level_above_the_conduction_band_bottom_eV": {"300 K": [0.03, 0.03, 0.06, 0.31], "600 K": [0.04, 0.04, 0.07, 0.3], "900 K": [0.05, 0.05, 0.07, 0.28]}, "conductivity_mass_in_electron_masses": {"300 K": [0.29, 0.29, 0.32, 0.6], "600 K": [0.38, 0.38, 0.4, 0.63], "900 K": [0.46, 0.47, 0.48, 0.68]}, "seebeck_mass_in_electron_masses": {"300 K": [1.0, 1.0, 1.0, 0.55], "600 K": [0.91, 0.91, 0.89, 0.68], "900 K": [0.85, 0.85, 0.84, 0.75]}, "highest_power_factor_over_relaxation_time_1e10_W_per_m_K2_s": {"300 K": 8.2, "600 K": 14, "900 K": 16}, "doping_at_that_power_factor_per_cm3": {"300 K": 2e+20, "600 K": 4e+20, "900 K": 7e+20}, "seebeck_coefficient_at_that_power_factor_microvolt_per_K": {"300 K": -78, "600 K": -75, "900 K": -70}, "overlap_of_these_bands_eV": 0.04}, "ground_state": {"method": "r²SCAN+rVV10", "program": "dft", "energy_above_hull_meV_per_atom": 15, "magnetic_order": "none"}, "notes_on_the_results": {"notes": ["The bands are r²SCAN's, corrected by a fit to HSE06's own levels at 62 k-points. Near the edges the fit misses a point that is left out of it by about 27 meV, on average.", "The bands have an overlap of 0.04 eV, against an overlap of 0.06 eV in r²SCAN with spin–orbit coupling. A narrow gap or an overlap can change much with the method, and these results with it. HSE06 was made self-consistent on a thin k-mesh, which can widen a narrow gap by about 0.05 eV.", "Within 0.3 eV of their bottom, the conduction bands have minima at a point near k = (0.02, 0.2, −0.03) (2 valleys). Here k is in the reciprocal axes of the conventional cell. Near the valence band's top the fit misses one of HSE06's own levels by 72 meV. Near the conduction band's bottom the fit misses one of HSE06's own levels by 45 meV, so a valley there may be only the fit's, and the electrons' masses and coefficients may be well off. Valleys with a barrier of under 15 meV between them count as one.", "If the real crystal has a gap, even HSE06 may leave it too narrow or closed, since the structure was relaxed without one, which can move the bonds that set it.", "The undoped crystal's own electrons and holes change the coefficient by 10 μV/K or more up to 10²⁰ per cm³ at 300 K, up to 10²⁰ at 600 K and up to 10²⁰ at 900 K, and the second set's often at heavier doping and lower temperature too. Those values hang on the overlap, and on giving electrons and holes the same relaxation time.", "The undoped values hang on the overlap, and the coefficient above all on the assumption that electrons and holes have the same relaxation time.", "The highest power factor is sought among the dopings of 10¹⁷ to 10²¹ per cm³ that give the coefficient the carriers' own sign, and leave the Fermi level within 0.5 eV of the overlap. At 300, 600 and 900 K its coefficient is under 100 μV/K in size, so the carriers' own conduction of heat would leave a poor thermoelectric.", "The remaining notes are on the crystal's structure and ground state.", "The crystal lies 15 meV per atom above another structure of this formula, a measured one (COD 9009147) in space group P6_3/mmc."]}, "run_times": {"this_property": ["r²SCAN single point (12 atoms, 30 k-points): 11 s on 4 vCPUs (Intel Xeon Platinum 8488C).", "r²SCAN single point (12 atoms, 288 k-points): 11 s on 16 vCPUs (AMD EPYC).", "r²SCAN single point with band energies, 3 runs (12 atoms, 160 k-points): from 7 s (bands at 24 k-points) to 14 s (bands at 212 k-points) on 16 vCPUs (AMD EPYC), summing to 33 s.", "r²SCAN+SOC single point with band energies, 15 runs (12 atoms, 180 k-points): from 37 s (bands at 4 k-points) to 68 s (bands at 65 k-points) on 16 vCPUs (AMD EPYC), summing to 14 min.", "Gaussian-process model of a hybrid's correction to the bands, 5 runs: 2 to 3 s each on 4 vCPUs (AMD EPYC), summing to 12 s.", "HSE06+SOC single point with band energies, 8 runs (12 atoms, 18 k-points, light settings): from 4.7 min (bands at 6 k-points) to 10 min (bands at 9 k-points) on 32 vCPUs (AMD EPYC), summing to 51 min.", "BoltzTraP2, band interpolation and Boltzmann transport (12 atoms, 12 bands, 659 irreducible k-points): 18 s on 4 vCPUs (AMD EPYC).", "BoltzTraP2, band interpolation and search for valleys (12 atoms, 12 bands, 659 irreducible k-points): 14 s on 4 vCPUs (AMD EPYC).", "Together these used 31 vCPU-hours."]}}